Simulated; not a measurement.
{"formula": "C11H14O3", "space_group": "P1", "property": "orbital make-up of the electronic states", "method": {"name": "r²SCAN+rVV10, with Löwdin's projections of the states", "program": "our DFT code", "known_error": "In our tests on 61 crystals, our DFT code and VASP agreed within 0.05 eV on a centre and 1 point on a share nine times in ten, but another choice of orbitals often changes a share by 10 to 60% of itself, and typically moves a centre by 0.1 eV, or by 0.3 for an early metal's d and 0.7 for a metal's p."}, "notes": ["Our DFT code projects the states on free atoms' orbitals, made orthogonal by Löwdin's method, and our own script averages over energy, so counts and shares are approximate.", "A shell's centre is the mean energy of the middle 80% of its filled states, over all its element's atoms, and its marks are the means around their 10% and 90% points. Its count includes its share of the bonds, so a formally empty shell has one too.", "What a shell has below the lowest energy that is counted, as in the 2s bands of N, O and F, is left out, so its count can be short.", "Energies are from the valence-band top, and states are counted down to −12 eV. A shell may have gaps between its marks, so its centre is a mean and needn't be a level. Weight in a distant band can pull a mark far out, and the centre too.", "The shares of the highest filled and the lowest empty state are means over any states that are degenerate with them. Those within 0.3 eV can differ, since a flatter band nearby can outweigh that state.", "The rest of the states lies in shells that aren't named, such as most elements' outer s, or in no orbital, as between the atoms.", "The remaining notes are on the crystal's structure and ground state.", "In a crystal of molecules, the gap in r²SCAN+rVV10 was typically 35 to 45% narrower than by G₀W₀ in our tests."], "values": {"filled_shells": {"C 2p": {"electrons_per_atom": 2.8, "centre_eV": -4.54, "lower_mark_eV": -8.6, "upper_mark_eV": -1.2}, "H 1s": {"electrons_per_atom": 0.7, "centre_eV": -4.94, "lower_mark_eV": -9.5, "upper_mark_eV": -1.8}, "O 2p": {"electrons_per_atom": 4.5, "centre_eV": -3.49, "lower_mark_eV": -7.9, "upper_mark_eV": -0.5}}, "shares_within_0.3_eV_of_the_valence_band_top_percent": {"C 2p": 60, "O 2p": 29, "H 1s": 9, "the rest": 2}, "shares_within_0.3_eV_of_the_conduction_band_bottom_percent": {"C 2p": 65, "H 1s": 16, "O 2p": 9, "the rest": 10}, "shares_of_the_highest_filled_state_percent": {"C 2p": 76, "O 2p": 14, "H 1s": 9, "the rest": 1}, "shares_of_the_lowest_empty_state_percent": {"C 2p": 67, "H 1s": 18, "O 2p": 4, "the rest": 11}}, "structure": {"cell": {"a": 5.797, "b": 6.391, "c": 7.256, "alpha": 67.28, "beta": 84, "gamma": 66.7}, "sites": [["C", "1a", 0, 0, 0], ["C", "1a", -0.0108, 0.3121, 0.6952], ["C", "1a", 0.0121, 0.0684, 0.1771], ["C", "1a", 0.1431, 0.7229, 0.0862], ["C", "1a", 0.1585, 0.615, 0.9314], ["C", "1a", 0.2798, 0.9049, 0.2626], ["C", "1a", 0.3765, 0.6908, 0.1919], ["C", "1a", 0.4104, 0.9479, 0.3744], ["C", "1a", 0.7206, 0.3429, 0.7433], ["C", "1a", 0.7512, 0.0857, 0.8883], ["C", "1a", 0.7778, 0.9269, 0.7666], ["H", "1a", 0.0267, 0.6517, 0.2025], ["H", "1a", 0.2537, 0.415, 0.9908], ["H", "1a", 0.2524, 0.6927, 0.7985], ["H", "1a", 0.3292, 0.1088, 0.4142], ["H", "1a", 0.4518, 0.5126, 0.3157], ["H", "1a", 0.5274, 0.7047, 0.0893], ["H", "1a", 0.6023, 0.8224, 0.4294], ["H", "1a", 0.6005, 0.0796, 0.9911], ["H", "1a", 0.591, 0.9552, 0.7209], ["H", "1a", 0.6, 0.4146, 0.6095], ["H", "1a", 0.6524, 0.4767, 0.8152], ["H", "1a", 0.8785, 0.9841, 0.6306], ["H", "1a", 0.8786, 0.0143, 0.2843], ["H", "1a", 0.9646, 0.2641, 0.138], ["O", "1a", 0.0684, 0.4345, 0.5523], ["O", "1a", 0.1467, 0.1124, 0.8422], ["O", "1a", 0.906, 0.6708, 0.8734]], "relaxed_in": "r²SCAN+rVV10", "starting_structure": "a measured one from the Crystallography Open Database"}, "ground_state": {"method": "r²SCAN+rVV10", "program": "our DFT code", "energy_above_hull_meV_per_atom": 183, "magnetic_order": "none"}, "notes_on_the_results": {"notes": ["The remaining notes are on the crystal's structure and ground state.", "Its volume ends 7% smaller than in the measured structure from which it began. The calculation leaves out thermal and zero-point expansion."]}, "run_times": {"this_property": ["Our DFT code, r²SCAN+rVV10 single point with density of states (28 atoms, 100 k-points, 990-point k-mesh for the density of states): 78 s on 16 vCPUs (AMD EPYC)."]}}